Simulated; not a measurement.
{"formula": "Ba3SrN2F2", "space_group": "Cm", "property": "second-order optical susceptibility", "method": {"name": "r²SCAN perturbation theory to third order, for the electrons at low frequency with the ions held", "program": "The DFT code, with our own scripts for the figures over directions", "known_error": "In our tests on CdTe, ZnGeP₂, GaAs and ZnO, whose gaps in r²SCAN are under 1.5 eV, the largest entries were 1.2, 1.2, 1.35 and 3.2 times those measured with infrared light (ZnO's by Zu et al., arXiv:2304.14532), and a smaller entry was far rougher."}, "notes": ["The response has local fields but no excitons, and keeps r²SCAN's own gap, which is about 1.5 eV on its k-mesh, though a mesh can miss the band edges.", "d is half of χ⁽²⁾, in Voigt's notation with x along a, y along b and z normal to both. Symmetry, and Kleinman's at low frequency, gives the entries that aren't listed, and all change sign in the inverted crystal.", "A powder's d is Kurtz and Perry's root mean square over orientations, which ignores phase matching. The largest d is a size, without its sign.", "The remaining notes are on the crystal's structure and ground state.", "The gap in r²SCAN is typically 20 to 30% too narrow, by our tests."], "values": {"powder_d_pm_per_V": 13.1, "largest_d_with_pump_and_harmonic_polarised_alike_pm_per_V": 24.2, "light_polarised_for_that_d": "at θ = 14° from z and φ = 0° from x", "d_pm_per_V": {"d33": 20.9, "d32": -12.6, "d11": -9.46, "d13": 8.53, "d12": 7.16, "d31": -3.57}, "refractive_indices_for_light_polarised": {"at θ = 84° from z and φ = 0° from x": 2.052, "along b": 2.267, "at θ = 6° from z and φ = 180° from x": 2.282}, "miller_ratio_pm_per_V": 0.229}, "structure": {"cell": {"a": 13.252, "b": 3.918, "c": 6.832, "beta": 99.78}, "sites": [["Ba", "2a", 0, 0, 0], ["Ba", "2a", 0.2276, 0, 0.7363], ["Ba", "2a", 0.4973, 0, 0.4917], ["Sr", "2a", 0.7211, 0, 0.2358], ["N", "2a", 0.1115, 0, 0.3585], ["N", "2a", 0.6103, 0, 0.8665], ["F", "2a", 0.3428, 0, 0.1334], ["F", "2a", 0.8486, 0, 0.5698]], "relaxed_in": "r²SCAN", "starting_structure": "a calculated one, made by putting other elements into a structure from the Materials Project or the Crystallography Open Database and relaxing it with the learned potential PET-OMat"}, "ground_state": {"method": "r²SCAN", "program": "dft", "energy_above_hull_meV_per_atom": 3, "magnetic_order": "none"}, "notes_on_the_results": {"notes": ["Miller's ratio is the powder's d over the cube of the mean linear susceptibility. The run bounds its own numerical error at 0.01 pm/V in an entry of d."]}, "run_times": {"this_property": ["r²SCAN DFPT Raman tensors and χ⁽²⁾ with their ground state (8 atoms, 144 k-points, 320-point k-mesh for the density and further k-points of its own for the field's response): 88 s on 16 vCPUs (AMD EPYC)."]}}